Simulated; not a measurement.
{"material": "amorphous SiO₂/largely crystalline HfO₂ with an oxide layer of 75% Ga and 25% Sm", "family": "dipole layers between amorphous silica and largely crystalline hafnia", "design": {"dopant": "Ga", "codopant": "Sm", "share": 25}, "added_cations_1e14_per_cm2": {"Ga": 5.44, "Sm": 1.81}, "method": "Learned potentials made this structure. NEP89 quenched the two films, and PET-MAD relaxed them, and then, with every mass set to 25 u, melted the middle of the stack at 5000 K, held it at 3200 K for 4.5 ps, cooled it to 1400 K in 9 ps and then to 100 K, and relaxed it. r²SCAN in our DFT code at 500 eV (PAW, Γ point, dipole correction) then relaxed it for up to 12 steps, towards 0.12 eV/Å. Atoms tagged 0 stayed where the potentials put them, and those tagged 2 moved as one body. The undoped stacks' and crystalline oxides' values were calculated beforehand in our DFT code, with the same PAW files. A threshold shift is the vacuum step of a blank, which is the same stack with a layer of HfO₂, less this stack's. The learned potential is poor for open 4f shells, so it melted Y in place of Sm, and only the DFT relaxation tells the two apart. There Sm is trivalent, with its 4f electrons held in the core, so their levels are left out of the gap.", "check_against_measurements": "This method missed its check: for six elements, differences between mean shifts were 0.32 V off, where 0.25 was allowed and predicting no change gives 0.44. That supports a large change's direction, and not its size. The other quantities are unchecked. No measured shift was compared for Ga. No measured shift was compared for Sm.", "limits": "There is no silicon channel, gate metal or fixed charge, and the layer was put at the interface by hand. The potentials have no explicit long-range electrostatics. PET-MAD's energies favour large dipoles more than r²SCAN's do, so it probably exaggerates differences between layers. The slab's free faces can set its gap. The melt's height is fixed by an assumed volume for each oxide, which the added thickness mostly repeats.", "note": "This is one small glass. Its step scatters from glass to glass by 0.6 to 1.2 V, depending on the layer, so only the mean of many is a prediction. A state's shares are as our DFT code divides it among the atoms, and another division would give other shares.", "caution": "Some of these results are doubtful; see the notes after them.", "zero_of_the_shifts": "The blank only adds HfO₂ to HfO₂, which should shift nothing, yet its vacuum step lies 0.26 ± 0.05 V from that of the stack with no layer, for an unknown cause. So the zero of these shifts is unsure by about that much, and those from the blank were mostly more negative than the measured ones. This layer's mean shift is negative from the blank and positive from the stack with no layer, so the calculation doesn't show which way it moves a threshold.", "threshold_shift_of_all_cells_V": {"mean": -0.118, "standard_error": 0.086, "cells": 127, "mean_from_the_stack_with_no_layer": 0.145}, "r2SCAN": {"vacuum_step_hafnia_less_silica_eV": -1.408, "slab_gap_eV": 4.197, "highest_filled_state_shares": {"O": 0.95, "Si": 0.0, "Hf": 0.05, "Ga": 0.0, "Sm": 0.0}, "lowest_empty_state_shares": {"O": 0.56, "Si": 0.02, "Hf": 0.22, "Ga": 0.16, "Sm": 0.03}, "threshold_shift_V": -0.053, "largest_force_left_eV_per_angstrom": 0.062, "dopants": {"Ga": {"effective_coordination_number": 3.97, "oxygen_bond_angstrom": 1.865, "share_of_its_oxygens_on_Si": 0.3, "share_of_its_oxygens_on_Hf": 0.74}, "Sm": {"effective_coordination_number": 5.14, "oxygen_bond_angstrom": 2.329, "share_of_its_oxygens_on_Si": 0.55, "share_of_its_oxygens_on_Hf": 0.64}}, "Si_O_Si_bridges": 42, "oxygens_on_one_Si": 12, "O_O_bonds": 0}, "structure_from_the_learned_potentials": {"cell_angstrom": [10.5, 10.5, 29.0], "elements": "O Si O O O O O O O O O O O Si Si Si O O Si Si O O O O Si Si O Si Si O Si O Si O O O O Si O Si Si O O O Si O O O O O Si O O O O O O O Si O Si O Si O O Si Si Si Si O O O Hf O O Hf Hf O O O O O O O O O O O O Hf O O O Hf O Hf O O O O O O Hf O Hf O O Hf Hf Hf O O Hf O O O Hf Hf O O O O Hf O Hf Hf O Hf O Hf O Hf O O Hf Hf O O O Hf O O O Hf O Ga O O O Sm O O Ga O O Ga O Ga O Ga O Ga Sm O", "tags": "01100111000100001100110111110001100100111000001010010110000111100011001111121122222111212221111211212221112211212222112211212122112221122211121211111111111111111111", "positions_angstrom": [[9.02, 7.674, 6.206], [4.314, 7.465, 14.698], [5.714, 6.22, 10.561], [6.569, 7.898, 8.815], [5.704, 0.952, 7.857], [1.264, 8.377, 12.609], [5.575, 7.34, 18.407], [2.552, 1.892, 9.738], [7.184, 9.766, 6.268], [5.627, 4.313, 5.639], [6.888, 3.154, 7.524], [2.777, 4.759, 9.666], [9.786, 10.264, 6.165], [10.114, 6.482, 6.544], [3.222, 9.884, 6.486], [6.782, 3.162, 5.896], [0.807, 9.841, 14.773], [4.014, 0.8, 14.613], [4.653, 4.762, 6.905], [9.652, 3.538, 6.18], [5.561, 8.473, 14.955], [3.046, 7.442, 10.836], [3.261, 10.345, 8.038], [5.75, 2.52, 9.915], [6.919, 9.13, 14.374], [2.273, 6.299, 9.926], [1.94, 9.837, 10.336], [1.364, 8.395, 14.24], [9.175, 4.836, 8.802], [6.327, 1.685, 5.405], [5.993, 0.391, 6.333], [7.218, 10.1, 10.414], [2.42, 8.778, 11.5], [0.166, 2.249, 6.038], [3.303, 5.57, 6.481], [10.109, 5.158, 12.816], [5.41, 5.811, 7.871], [2.508, 6.942, 6.898], [3.517, 9.548, 12.435], [5.274, 2.58, 11.458], [7.73, 8.828, 9.474], [2.224, 7.022, 8.49], [3.272, 8.268, 6.405], [9.987, 6.098, 8.136], [8.67, 9.215, 6.696], [1.891, 0.118, 5.864], [6.904, 8.725, 12.743], [4.352, 3.371, 7.742], [4.792, 1.159, 12.089], [10.084, 5.055, 5.733], [0.534, 0.724, 6.568], [9.634, 4.334, 10.252], [1.067, 7.062, 6.186], [1.265, 3.571, 11.431], [6.515, 3.132, 12.288], [8.748, 9.251, 8.318], [8.274, 3.358, 5.324], [9.363, 3.619, 7.763], [5.638, 2.512, 8.33], [3.9, 3.432, 11.497], [8.032, 9.48, 11.722], [8.529, 8.182, 10.794], [0.19, 4.826, 11.384], [4.597, 10.316, 5.765], [0.81, 0.624, 8.197], [6.348, 6.304, 9.071], [2.602, 3.352, 10.529], [3.612, 0.56, 13.009], [2.168, 0.381, 9.087], [7.698, 5.417, 9.066], [9.021, 10.394, 12.56], [0.883, 6.145, 10.721], [10.458, 1.821, 17.454], [9.352, 0.632, 15.934], [7.209, 9.07, 19.938], [2.019, 0.731, 23.243], [1.987, 9.206, 19.229], [3.738, 5.976, 19.625], [3.768, 7.13, 23.675], [3.768, 9.937, 23.616], [7.267, 9.939, 23.623], [7.27, 1.88, 23.674], [3.769, 4.687, 23.621], [0.198, 8.719, 20.061], [7.269, 3.547, 19.946], [7.63, 6.07, 19.358], [9.009, 4.734, 21.667], [5.538, 1.232, 19.304], [9.018, 7.455, 21.86], [9.018, 0.733, 23.246], [5.517, 9.982, 21.662], [4.114, 2.304, 16.699], [0.932, 2.053, 15.664], [5.342, 9.671, 19.322], [0.358, 5.841, 19.146], [2.019, 5.982, 23.248], [2.827, 4.952, 17.565], [5.713, 4.506, 17.781], [9.008, 9.982, 21.661], [5.921, 3.898, 15.178], [7.266, 4.69, 23.629], [5.518, 4.734, 21.666], [5.52, 0.732, 23.247], [2.366, 7.994, 17.796], [5.67, 5.319, 19.604], [3.782, 8.65, 20.065], [3.768, 1.878, 23.673], [0.269, 3.318, 22.148], [7.493, 4.065, 16.579], [1.959, 4.667, 19.436], [2.016, 4.729, 21.665], [5.576, 9.971, 17.332], [3.77, 8.567, 22.145], [2.019, 2.203, 21.856], [5.519, 7.455, 21.862], [2.016, 9.978, 21.66], [4.151, 4.394, 16.113], [9.84, 9.258, 16.215], [0.266, 9.937, 23.613], [0.27, 7.13, 23.673], [0.255, 3.499, 20.111], [3.753, 3.454, 20.013], [0.269, 8.567, 22.143], [6.804, 0.21, 14.621], [7.269, 3.323, 22.15], [9.072, 9.717, 19.474], [7.27, 7.131, 23.676], [3.769, 3.318, 22.147], [1.675, 2.557, 18.294], [9.279, 4.746, 19.525], [0.27, 1.878, 23.672], [9.017, 5.984, 23.251], [5.521, 2.205, 21.861], [8.807, 1.117, 18.929], [5.63, 0.904, 16.064], [5.52, 5.983, 23.251], [9.019, 2.206, 21.859], [0.268, 4.688, 23.619], [6.939, 2.104, 17.064], [3.622, 2.058, 18.619], [3.208, 0.194, 18.772], [2.019, 7.452, 21.858], [4.526, 6.738, 13.291], [7.268, 8.572, 22.147], [2.12, 1.279, 13.153], [3.71, 6.789, 17.879], [3.058, 3.842, 14.64], [2.869, 8.184, 14.756], [8.291, 8.513, 14.994], [9.105, 6.154, 14.405], [7.926, 6.051, 16.515], [7.232, 5.924, 13.241], [7.379, 7.201, 17.863], [4.315, 6.455, 15.99], [0.328, 10.243, 17.945], [5.982, 6.778, 12.227], [0.277, 7.504, 15.079], [6.952, 4.14, 13.655], [8.676, 8.554, 17.789], [2.582, 2.144, 14.869], [8.457, 3.952, 14.791], [7.17, 2.005, 18.934], [10.338, 1.061, 13.899], [9.211, 3.567, 17.737]]}, "structure_after_r2SCAN": {"cell_angstrom": [10.5, 10.5, 29.0], "elements": "O Si O O O O O O O O O O O Si Si Si O O Si Si O O O O Si Si O Si Si O Si O Si O O O O Si O Si Si O O O Si O O O O O Si O O O O O O O Si O Si O Si O O Si Si Si Si O O O Hf O O Hf Hf O O O O O O O O O O O O Hf O O O Hf O Hf O O O O O O Hf O Hf O O Hf Hf Hf O O Hf O O O Hf Hf O O O O Hf O Hf Hf O Hf O Hf O Hf O O Hf Hf O O O Hf O O O Hf O Ga O O O Sm O O Ga O O Ga O Ga O Ga O Ga Sm O", "tags": "01100111000100001100110111110001100100111000001010010110000111100011001111121122222111212221111211212221112211212222112211212122112221122211121211111111111111111111", "positions_angstrom": [[9.02, 7.674, 6.206], [4.333, 7.266, 14.648], [5.709, 6.177, 10.546], [6.569, 7.898, 8.815], [5.704, 0.952, 7.857], [1.297, 8.332, 12.572], [5.563, 7.045, 18.328], [2.614, 1.862, 9.718], [7.184, 9.766, 6.268], [5.627, 4.313, 5.639], [6.888, 3.154, 7.524], [2.815, 4.728, 9.643], [9.786, 10.264, 6.165], [10.114, 6.482, 6.544], [3.222, 9.884, 6.486], [6.782, 3.162, 5.896], [0.848, 9.772, 14.743], [4.051, 0.571, 14.53], [4.653, 4.762, 6.905], [9.652, 3.538, 6.18], [5.64, 8.195, 14.922], [3.062, 7.385, 10.807], [3.261, 10.345, 8.038], [5.769, 2.503, 9.899], [6.972, 8.889, 14.332], [2.287, 6.256, 9.906], [1.934, 9.81, 10.311], [1.435, 8.347, 14.199], [9.175, 4.836, 8.802], [6.327, 1.685, 5.405], [5.993, 0.391, 6.333], [7.23, 10.027, 10.454], [2.435, 8.727, 11.444], [0.166, 2.249, 6.038], [3.303, 5.57, 6.481], [10.176, 4.942, 12.806], [5.41, 5.811, 7.871], [2.508, 6.942, 6.898], [3.581, 9.444, 12.341], [5.29, 2.505, 11.433], [7.742, 8.802, 9.465], [2.224, 7.022, 8.49], [3.272, 8.268, 6.405], [9.987, 6.098, 8.136], [8.67, 9.215, 6.696], [1.891, 0.118, 5.864], [6.932, 8.511, 12.7], [4.352, 3.371, 7.742], [4.785, 1.083, 12.014], [10.084, 5.055, 5.733], [0.534, 0.724, 6.568], [9.631, 4.293, 10.238], [1.067, 7.062, 6.186], [1.297, 3.48, 11.358], [6.57, 2.974, 12.243], [8.748, 9.251, 8.318], [8.274, 3.358, 5.324], [9.363, 3.619, 7.763], [5.638, 2.512, 8.33], [3.944, 3.4, 11.486], [8.047, 9.336, 11.716], [8.571, 8.102, 10.732], [0.229, 4.726, 11.346], [4.597, 10.316, 5.765], [0.81, 0.624, 8.197], [6.348, 6.304, 9.071], [2.659, 3.318, 10.502], [3.629, 0.445, 12.928], [2.168, 0.381, 9.087], [7.698, 5.417, 9.066], [9.022, 10.212, 12.594], [0.906, 6.067, 10.716], [10.492, 1.568, 17.469], [9.38, 0.465, 15.944], [7.214, 8.684, 19.819], [2.008, 0.329, 23.125], [1.974, 8.889, 19.151], [3.727, 5.622, 19.528], [3.757, 6.728, 23.556], [3.757, 9.535, 23.497], [7.256, 9.537, 23.505], [7.259, 1.478, 23.555], [3.758, 4.286, 23.502], [0.182, 8.347, 19.948], [7.257, 3.189, 19.839], [7.614, 5.729, 19.284], [8.998, 4.332, 21.549], [5.584, 0.851, 19.213], [9.007, 7.054, 21.741], [9.007, 0.332, 23.127], [5.506, 9.58, 21.543], [4.123, 2.031, 16.598], [0.985, 1.88, 15.712], [5.333, 9.276, 19.206], [0.37, 5.454, 19.054], [2.008, 5.58, 23.129], [2.819, 4.666, 17.455], [5.698, 4.182, 17.684], [8.997, 9.581, 21.543], [5.949, 3.719, 15.083], [7.256, 4.288, 23.51], [5.507, 4.332, 21.548], [5.509, 0.33, 23.129], [2.342, 7.69, 17.712], [5.644, 4.967, 19.517], [3.767, 8.28, 19.956], [3.758, 1.476, 23.555], [0.259, 2.916, 22.029], [7.49, 3.756, 16.496], [1.96, 4.26, 19.308], [2.005, 4.328, 21.547], [5.546, 9.669, 17.22], [3.76, 8.166, 22.026], [2.009, 1.801, 21.737], [5.508, 7.053, 21.744], [2.005, 9.576, 21.542], [4.164, 4.159, 16.01], [9.899, 9.083, 16.152], [0.256, 9.536, 23.495], [0.259, 6.728, 23.555], [0.199, 3.081, 19.977], [3.811, 3.108, 19.908], [0.258, 8.165, 22.025], [6.842, -0.031, 14.552], [7.258, 2.921, 22.032], [9.073, 9.376, 19.381], [7.259, 6.73, 23.557], [3.759, 2.917, 22.029], [1.77, 2.285, 18.269], [9.272, 4.41, 19.435], [0.26, 1.477, 23.554], [9.006, 5.582, 23.132], [5.51, 1.804, 21.743], [8.811, 0.78, 18.855], [5.63, 0.608, 15.975], [5.509, 5.581, 23.133], [9.008, 1.805, 21.741], [0.257, 4.286, 23.5], [6.926, 1.806, 16.972], [3.71, 1.707, 18.528], [3.216, -0.129, 18.725], [2.008, 7.05, 21.739], [4.541, 6.526, 13.25], [7.257, 8.17, 22.029], [2.147, 1.154, 13.105], [3.67, 6.478, 17.812], [3.071, 3.586, 14.56], [2.952, 8.105, 14.683], [8.354, 8.302, 14.937], [9.204, 5.967, 14.456], [7.929, 5.738, 16.493], [7.294, 5.759, 13.212], [7.386, 6.914, 17.826], [4.268, 6.227, 15.91], [0.355, 9.969, 17.902], [6.024, 6.632, 12.228], [0.391, 7.417, 15.058], [7.028, 3.977, 13.597], [8.697, 8.26, 17.675], [2.619, 1.886, 14.884], [8.507, 3.613, 14.725], [7.184, 1.653, 18.829], [10.262, 1.099, 13.858], [9.2, 3.255, 17.649]]}, "notes_on_the_results": {"known_limit": "Where our DFT code holds a lanthanide's 4f shell in the core, it uses pslibrary's PAW files with an added f projector. That projector was set by agreement with VASP, so a repeat in VASP isn't wholly independent. "}, "run_times": ["melt and quench of 2 cells with the learned potential PET-MAD, 64 runs (164 atoms): 2,119 to 5,181 s each on 4 vCPUs (AMD EPYC, Intel Xeon).", "r²SCAN relaxation in our DFT code, 128 runs (164 atoms): 123 to 855 s each on 16 vCPUs (AMD EPYC, Intel Xeon).", "HSE06 single point in our DFT code, 4 runs (164 atoms): 440 to 937 s each on 16 vCPUs (AMD EPYC, Intel Xeon)."]}